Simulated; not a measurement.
{"material": "amorphous BaSiO₃ on Si", "family": "amorphous insulators on silicon, germanium and other cubic channels", "design": {"channel": "Si", "host": "Ba", "guest": "Si", "share": 0.5, "nitrogen": 0}, "what": "one cell of amorphous BaSiO₃", "formula": "Ba21O63Si21", "method": "Quenched from the melt with the learned potential PET-MAD, which also gave the vibrations, and relaxed with its cell in r²SCAN (our DFT code). The gap with vibrations is from one snapshot, so its difference from the gap at rest is noisy. A gap is at Γ. It passes over one filled level for every 20 anions, and up to as many empty ones that are spread over fewer than ten atoms. The optical permittivity is from r²SCAN in VASP.", "check_against_measurements": {"summary": "This method failed its check, against internal photoemission from one group on 12 channels and photoemission from seven groups on silicon. Between channels, a change in the insulator's conduction edge over the channel's valence edge was 0.68 eV off (root mean square), where 0.5 was allowed and predicting no change gives 0.70. A change of insulator was 0.69 eV off for electrons, against 0.64, and 0.87 for holes, against 0.92. Without silica, both were about twice as far off as predicting no change. Against internal photoemission, the conduction edges of insulators other than silica lay 0.5 eV too low on silicon, on average, and 0.5 eV too high on germanium. Barriers for holes were 0.7 eV too high on average, and Al₂O₃'s and HfO₂'s on silicon 0.9 to 2.3 eV too high. Nine of the alloy channels weren't compared, SiGe among them. The channel's gap, which the barrier for electrons subtracts, is unchecked, as are the density, the permittivity and the bonds.", "properties": {}}, "caveats": ["By our own rule, a cell is partly crystallised if its cations' strongest Bragg peak is over half a perfect crystal's. Glassy ones have 0.15 to 0.4 of it, and some lie between.", "The hybrid's gaps of these glasses can miss those of real films by about 2 eV either way. Silica's is 9.9 eV against a measured 8.9 (Afanas'ev and Stesmans, 2000)."], "quench_ps": 13.8, "partly_crystallised": false, "density_g_cm3": 3.718, "optical_permittivity_zz": 2.519, "gap_ev": {"r2scan": 4.153, "hse06": 4.993, "dielectric_dependent_pbe0": 7.014, "dielectric_dependent_pbe0_with_vibrations": 6.969}, "cations": {"Ba": {"anions_around": 6.19, "median_bond_angstrom": 2.721}, "Si": {"anions_around": 4.0, "median_bond_angstrom": 1.628}}, "largest_force_left_ev_angstrom": 0.053, "structure_from_learned_potential": {"lattice_angstrom": [[12.585, 0.0, 0.0], [0.0, 12.585, 0.0], [0.0, 0.0, 12.585]], "sites_fractional": [["O", 0.0455, 0.27, 0.9659], ["Si", 0.8483, 0.1503, 0.063], ["O", 0.4879, 0.2463, 0.0768], ["O", 0.6461, 0.4553, 0.2171], ["O", 0.0603, 0.9736, 0.4603], ["O", 0.5005, 0.7037, 0.9847], ["Ba", 0.332, 0.9807, 0.8746], ["Ba", 0.735, 0.471, 0.754], ["Si", 0.6148, 0.3519, 0.2964], ["Ba", 0.3493, 0.2252, 0.2352], ["Ba", 0.1344, 0.1696, 0.4417], ["Ba", 0.2264, 0.3693, 0.9428], ["Ba", 0.8873, 0.3091, 0.2905], ["O", 0.7045, 0.7261, 0.9321], ["O", 0.7739, 0.0174, 0.359], ["O", 0.1611, 0.3211, 0.7621], ["Ba", 0.9841, 0.7755, 0.7797], ["O", 0.1978, 0.4228, 0.3944], ["O", 0.9623, 0.6565, 0.9433], ["Si", 0.9374, 0.3485, 0.9858], ["O", 0.4644, 0.5501, 0.1714], ["O", 0.5192, 0.9124, 0.9493], ["Si", 0.1556, 0.3928, 0.2747], ["Ba", 0.8731, 0.9587, 0.5391], ["O", 0.1211, 0.27, 0.2699], ["O", 0.1554, 0.5599, 0.9547], ["O", 0.7096, 0.6336, 0.6357], ["O", 0.1762, 0.9262, 0.7348], ["O", 0.9519, 0.9288, 0.2814], ["Si", 0.079, 0.2452, 0.7073], ["Si", 0.0712, 0.9457, 0.3348], ["Ba", 0.6186, 0.8344, 0.7772], ["O", 0.8495, 0.3577, 0.8969], ["Si", 0.8027, 0.7191, 0.608], ["O", 0.4262, 0.899, 0.4162], ["O", 0.8793, 0.5912, 0.2483], ["O", 0.1364, 0.8316, 0.3333], ["O", 0.5119, 0.0653, 0.5166], ["Ba", 0.2606, 0.8909, 0.5478], ["O", 0.6177, 0.2926, 0.8008], ["Si", 0.5165, 0.0521, 0.6478], ["O", 0.475, 0.171, 0.6939], ["Si", 0.093, 0.0219, 0.7445], ["Si", 0.9008, 0.3034, 0.5489], ["O", 0.4866, 0.0658, 0.3045], ["Si", 0.0226, 0.1582, 0.9035], ["O", 0.8633, 0.0947, 0.1784], ["Ba", 0.68, 0.1763, 0.4571], ["O", 0.9728, 0.9851, 0.7299], ["O", 0.9205, 0.6594, 0.6166], ["Ba", 0.5991, 0.0483, 0.1241], ["O", 0.5064, 0.1322, 0.8976], ["O", 0.1132, 0.073, 0.8708], ["Si", 0.4261, 0.2053, 0.9751], ["O", 0.2067, 0.6929, 0.4814], ["O", 0.4887, 0.3471, 0.3188], ["O", 0.5976, 0.6359, 0.3136], ["O", 0.2662, 0.6863, 0.2755], ["O", 0.9817, 0.204, 0.7884], ["O", 0.807, 0.2956, 0.6351], ["Ba", 0.3034, 0.6253, 0.0839], ["O", 0.9864, 0.4584, 0.0271], ["O", 0.6415, 0.0388, 0.6761], ["O", 0.7808, 0.7708, 0.4899], ["O", 0.2453, 0.4238, 0.1869], ["O", 0.4166, 0.2953, 0.8732], ["Ba", 0.3119, 0.9025, 0.2273], ["Si", 0.5846, 0.5717, 0.2037], ["Ba", 0.6185, 0.8375, 0.342], ["Si", 0.4334, 0.0287, 0.416], ["O", 0.6703, 0.2502, 0.2395], ["O", 0.0236, 0.3019, 0.6056], ["Ba", 0.0725, 0.5259, 0.5347], ["Si", 0.0043, 0.579, 0.2416], ["O", 0.8826, 0.2772, 0.0834], ["Ba", 0.6561, 0.3551, 0.027], ["O", 0.1258, 0.1267, 0.6687], ["Ba", 0.3782, 0.5206, 0.3563], ["O", 0.9083, 0.4135, 0.4819], ["O", 0.7644, 0.9089, 0.182], ["O", 0.8067, 0.8186, 0.6931], ["Ba", 0.8352, 0.7357, 0.0964], ["Si", 0.5096, 0.2287, 0.8036], ["O", 0.6152, 0.5313, 0.9191], ["Ba", 0.7745, 0.1562, 0.7889], ["O", 0.8992, 0.2011, 0.4696], ["O", 0.0638, 0.6381, 0.3414], ["O", 0.3146, 0.1546, 0.0038], ["O", 0.682, 0.3724, 0.4052], ["O", 0.5119, 0.8489, 0.1527], ["O", 0.1445, 0.026, 0.2711], ["Si", 0.8375, 0.9859, 0.2527], ["O", 0.9305, 0.1008, 0.9723], ["O", 0.0398, 0.4555, 0.2543], ["O", 0.6533, 0.6261, 0.1058], ["Si", 0.1725, 0.7092, 0.3595], ["Si", 0.0401, 0.5778, 0.0049], ["Ba", 0.7624, 0.5607, 0.4227], ["O", 0.7352, 0.1475, 0.0086], ["O", 0.3167, 0.078, 0.4336], ["O", 0.4409, 0.9582, 0.6898], ["Si", 0.6186, 0.6437, 0.978], ["O", 0.3421, 0.8315, 0.0308], ["O", 0.0521, 0.6263, 0.129], ["Si", 0.473, 0.8261, 0.0318]]}, "structure_after_r2scan": {"lattice_angstrom": [[12.741, 0.151, 0.15], [0.151, 12.535, 0.114], [0.15, 0.114, 12.538]], "sites_fractional": [["O", 0.0439, 0.2663, 0.9612], ["Si", 0.8463, 0.1507, 0.0654], ["O", 0.4866, 0.2459, 0.066], ["O", 0.6441, 0.4608, 0.2109], ["O", 0.056, 0.9641, 0.4671], ["O", 0.5076, 0.7095, 0.9836], ["Ba", 0.3322, 0.9799, 0.8726], ["Ba", 0.7397, 0.4799, 0.7523], ["Si", 0.6197, 0.3607, 0.297], ["Ba", 0.3719, 0.2359, 0.2413], ["Ba", 0.1303, 0.1634, 0.4352], ["Ba", 0.2235, 0.3597, 0.9229], ["Ba", 0.8794, 0.3219, 0.2865], ["O", 0.7126, 0.7322, 0.9353], ["O", 0.7577, 0.0183, 0.3607], ["O", 0.1535, 0.3181, 0.7465], ["Ba", 0.9822, 0.7681, 0.7717], ["O", 0.1969, 0.4255, 0.4052], ["O", 0.9689, 0.6578, 0.9437], ["Si", 0.9377, 0.3481, 0.9824], ["O", 0.4671, 0.5709, 0.1856], ["O", 0.517, 0.9192, 0.9557], ["Si", 0.1745, 0.3948, 0.2818], ["Ba", 0.8642, 0.9611, 0.5394], ["O", 0.1675, 0.2682, 0.2685], ["O", 0.1591, 0.5531, 0.9515], ["O", 0.6875, 0.6563, 0.6527], ["O", 0.175, 0.9163, 0.7381], ["O", 0.9392, 0.9305, 0.2958], ["Si", 0.0751, 0.2367, 0.7005], ["Si", 0.0597, 0.9411, 0.3399], ["Ba", 0.6193, 0.8362, 0.7793], ["O", 0.8521, 0.3602, 0.8939], ["Si", 0.7908, 0.722, 0.6144], ["O", 0.4214, 0.8927, 0.4224], ["O", 0.8856, 0.5694, 0.2463], ["O", 0.1199, 0.8244, 0.3281], ["O", 0.5076, 0.0619, 0.5124], ["Ba", 0.2484, 0.8865, 0.5451], ["O", 0.6219, 0.2999, 0.7918], ["Si", 0.522, 0.0561, 0.6435], ["O", 0.4846, 0.1802, 0.6823], ["Si", 0.092, 0.0137, 0.7472], ["Si", 0.8978, 0.2998, 0.543], ["O", 0.4806, 0.0577, 0.3028], ["Si", 0.0204, 0.1538, 0.9029], ["O", 0.8585, 0.0961, 0.1828], ["Ba", 0.6731, 0.1819, 0.4598], ["O", 0.9733, 0.98, 0.7344], ["O", 0.8964, 0.6421, 0.6231], ["Ba", 0.5961, 0.0428, 0.119], ["O", 0.5147, 0.1369, 0.886], ["O", 0.1114, 0.0674, 0.8712], ["Si", 0.4297, 0.2071, 0.9629], ["O", 0.1893, 0.6906, 0.4845], ["O", 0.4978, 0.3578, 0.3346], ["O", 0.6091, 0.6386, 0.3211], ["O", 0.2612, 0.6868, 0.2804], ["O", 0.9804, 0.1995, 0.7869], ["O", 0.8067, 0.2971, 0.6333], ["Ba", 0.3041, 0.6208, 0.0865], ["O", 0.9874, 0.4561, 0.0229], ["O", 0.6479, 0.0454, 0.6615], ["O", 0.7759, 0.7721, 0.4936], ["O", 0.2664, 0.4426, 0.2044], ["O", 0.421, 0.3013, 0.8614], ["Ba", 0.305, 0.9012, 0.2311], ["Si", 0.588, 0.5821, 0.2097], ["Ba", 0.6146, 0.8408, 0.3479], ["Si", 0.4285, 0.0226, 0.4172], ["O", 0.6652, 0.2557, 0.2361], ["O", 0.0187, 0.2872, 0.5963], ["Ba", 0.0706, 0.5138, 0.5418], ["Si", 0.0104, 0.5651, 0.2401], ["O", 0.8812, 0.2772, 0.0815], ["Ba", 0.6559, 0.3543, 0.0262], ["O", 0.1259, 0.1174, 0.668], ["Ba", 0.3778, 0.5293, 0.3679], ["O", 0.9113, 0.4119, 0.4774], ["O", 0.7643, 0.9094, 0.1835], ["O", 0.8086, 0.8231, 0.6933], ["Ba", 0.8391, 0.7335, 0.0982], ["Si", 0.5165, 0.2358, 0.7925], ["O", 0.6265, 0.5373, 0.9259], ["Ba", 0.7746, 0.1573, 0.7877], ["O", 0.8906, 0.2007, 0.4615], ["O", 0.0609, 0.6271, 0.34], ["O", 0.318, 0.1578, 0.9856], ["O", 0.6958, 0.3785, 0.3972], ["O", 0.5079, 0.8483, 0.1571], ["O", 0.1307, 0.0228, 0.2749], ["Si", 0.8284, 0.9875, 0.2572], ["O", 0.9303, 0.0987, 0.9762], ["O", 0.0546, 0.4426, 0.2504], ["O", 0.656, 0.6382, 0.1109], ["Si", 0.1618, 0.7042, 0.3602], ["Si", 0.0446, 0.5738, 0.0028], ["Ba", 0.7717, 0.5667, 0.4269], ["O", 0.7362, 0.1484, 0.0098], ["O", 0.3119, 0.0723, 0.435], ["O", 0.4524, 0.9647, 0.6983], ["Si", 0.6264, 0.6509, 0.9819], ["O", 0.343, 0.8311, 0.0349], ["O", 0.0555, 0.6185, 0.1274], ["Si", 0.4721, 0.8279, 0.0362]]}, "run_times": ["r²SCAN and HSE06 on the channel's crystal in our DFT code (8 atoms): 26 s on 16 vCPUs (Intel Xeon).", "melt, quench and vibrations of the glass with PET-MAD, 6 runs (105 atoms): 1,019 to 1,570 s each on 4 vCPUs (AMD EPYC, Intel Xeon).", "r²SCAN relaxation of the glass in our DFT code, 6 runs (105 atoms): 133 to 418 s each on 16 vCPUs (AMD EPYC).", "levels of the glass in our DFT code, once with HSE06 and twice with dielectric-dependent PBE0, 6 runs (105 atoms): 228 to 705 s each on 16 vCPUs (AMD EPYC, Intel Xeon).", "melt and quench of the insulator on the channel with PET-MAD, 10 runs (219 atoms): 953 to 1,199 s each on 16 vCPUs (AMD EPYC, Intel Xeon).", "r²SCAN relaxation of the stack in our DFT code, 10 runs (219 atoms): 134 to 570 s each on 16 vCPUs (AMD EPYC, Intel Xeon)."]}